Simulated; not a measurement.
{"formula": "Sc3Al3C", "space_group": "Fd-3m", "property": "relaxed structure and formation energy", "method": {"name": "r²SCAN", "program": "dft", "known_error": "On alloys and other crystals with few anions or none in our tests, it missed measured formation enthalpies by 0.05 eV per atom and volumes by 1.5% on average. Its competing phases and elements may have used any of our builds. Put on one zero, their energies agreed within 0.13 meV per atom in nine of ten, but about one magnetic run in fifty ended in another state."}, "notes": ["A learned potential took the relaxation's first steps, and DFT finished it. No distortion of lower symmetry was looked for, except any that an order of spins or orbitals brings, so the crystal may be unstable against one.", "The hull is built from a list of measured and predicted phases of these elements, in the same method. Most of those were relaxed by a learned potential and then loosely by DFT, which in a few left the potential's cell as it was.", "In our tests the cohesive energies of 22 transition metals missed by 0.4 eV per atom on average, and a compound carries its elements' errors in proportion.", "The states at the Fermi level are averaged over about 0.1 eV.", "A label such as Al1 counts that element's sites, in the structure's order.", "The formation energy is relative to hcp Sc (ferromagnetic in r²SCAN, unlike the real metal; the moments lower that metal by about 40 meV per Sc atom), fcc Al and graphite.", "Our list of phases has no other structure of this formula, so none was compared."], "structure": {"origin_choice": 2, "cell": {"a": 12.36}, "sites": [["Sc", "48f", 0.4325, 0.125, 0.125], ["Al", "16c", 0, 0, 0], ["Al", "32e", 0.2066, 0.2066, 0.2066], ["C", "16d", 0.5, 0.5, 0.5]], "relaxed_in": "r²SCAN", "before_relaxation": {"source": "a calculated one from the Alexandria database", "space_group": "Fd-3m", "origin_choice": 2, "cell": {"a": 12.4}, "sites": [["Sc", "48f", 0.4336, 0.125, 0.125], ["Al", "16c", 0, 0, 0], ["Al", "32e", 0.2073, 0.2073, 0.2073], ["C", "16d", 0.5, 0.5, 0.5]]}}, "values": {"formation_energy_eV_per_atom": -0.539, "energy_above_hull_meV_per_atom": 68, "cohesive_energy_eV_per_atom": 4.89, "band_gap_eV": 0.0, "states_at_fermi_level_per_eV_per_atom": 0.61, "unenhanced_sommerfeld_coefficient_mJ_per_K2_per_mol_of_atoms": 1.45, "density_g_per_cm3": 3.21, "volume_Å3_per_atom": 16.86, "magnetic_order": "none", "dimensions_of_bonding": 3, "is_polar": false, "nearest_neighbours_Å": {"Sc–C": 2.34, "Al–Al": 2.66}, "neighbours": {"Sc": "2 C at 2.34 Å (138° apart), 6 Al (2 at 2.96, 2 at 3.13 and 2 at 3.14 Å) and 8 Sc (4 at 3.25 and 4 at 3.37 Å)", "Al1": "6 Al at 2.66 Å and 6 Sc at 3.14 Å [icosahedron]", "Al2": "6 Al (3 at 2.66 and 3 at 2.85 Å) and 6 Sc (3 at 2.96 and 3 at 3.13 Å) [icosahedron]", "C": "6 Sc at 2.34 Å [CSc₆ octahedron]"}, "lowest_mixture_of_other_formulas": [{"formula": "ScAl2", "space_group": "Fd-3m", "share_of_atoms": 0.462, "formation_energy_eV_per_atom": -0.53, "structure_is_from": "the Materials Project"}, {"formula": "Sc3AlC", "space_group": "Pm-3m", "share_of_atoms": 0.275, "formation_energy_eV_per_atom": -0.695, "structure_is_from": "the Materials Project"}, {"formula": "Sc5Al3C4", "space_group": "P4/mbm", "share_of_atoms": 0.264, "formation_energy_eV_per_atom": -0.649, "structure_is_by_analogy": true}], "energy_above_that_mixture_meV_per_atom": 68}, "notes_on_the_results": {"notes": ["No lower state came from starting with parallel or opposed spins."]}, "run_times": {"relaxation_and_ground_state": ["The learned potential PET-MAD, first guess at the structure, which DFT may not use (28 atoms): 9 s on 4 vCPUs (Intel Xeon).", "r²SCAN single point, 3 runs (28 atoms): from 12 s (128 k-points, light settings) to 39 s (3×3×3 k-mesh, spin-polarised) on 4 vCPUs (Intel Xeon), summing to 78 s.", "r²SCAN single point, 10 runs: from 6 s to 2.1 min (both of those: 28 atoms, 5×5×5 k-mesh, spin-polarised, light settings) on 16 vCPUs, summing to 7.0 min.", "r²SCAN relaxation (28 atoms, 5×5×5 k-mesh, 4 steps): 32 s on 16 vCPUs (Intel Xeon).", "r²SCAN single point with band energies (28 atoms, 5×5×5 k-mesh, bands at 32 k-points): 12 s on 16 vCPUs (Intel Xeon).", "Together these used 2.2 vCPU-hours."]}}